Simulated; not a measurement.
{"series": "an adatom's exchange into the top layer, as the crystal changes (dopant: Sb; face: (001)-2×1; cover: none)", "what_changes": "the crystal", "about": "These values are gathered from the members' own records, and the series may have further members that aren't given here. A pair of members is compared in the methods that have both. The methods disagree on it if two put it in opposite orders, each by more than any stated margin, and it's otherwise too close to tell if one is within that margin. Signs are counted likewise. A percentage is null where the mean size is within the margin. Agreement between methods doesn't show that they're right.", "quantities": [{"quantity": "the barrier from the lowest earlier minimum on the surface to the saddle, in eV", "methods_and_checks": ["Plane-wave PAW DFT on slabs in the DFT code, with no zero-point terms. A learned potential proposed the structures, r²SCAN+rVV10 converged them, and any other method is a single point on those. This sort of step hasn't been checked against measurements. Where 17 of our saddles' energies from the gas were set against experiments, mostly for small molecules on silicon and metals, r²SCAN+rVV10 was off by 0.38 eV on average (70% of their mean size), and too low in 16. On the same structures the error was 0.30 eV (55%) in rev-vdW-DF2, 0.28 eV (51%) in RPBE. RPBE has no dispersion term, so can put a state that dispersion binds, as it does a large adsorbed molecule, far too high. The methods' agreement is therefore also counted without it."], "members": [{"member": "Ge", "r²SCAN+rVV10": 0.84, "HSE06-D3(BJ)": 0.71, "rev-vdW-DF2": 0.62, "RPBE": 0.71}, {"member": "Si", "note": "Its own record lists a doubt. ", "r²SCAN+rVV10": 1.24, "HSE06-D3(BJ)": 1.06, "rev-vdW-DF2": 0.98, "RPBE": 1.21}], "agreement": {"margin": 0.03, "all methods but RPBE": {"on_each_member's_sign": {"agree": 2, "disagree": 0}, "on_each_pair's_order": {"agree": 1, "disagree": 0}}, "all methods": {"on_each_member's_sign": {"agree": 2, "disagree": 0}, "on_each_pair's_order": {"agree": 1, "disagree": 0}}, "HSE06-D3(BJ) against r²SCAN+rVV10": {"on_each_member's_sign": {"agree": 2, "disagree": 0}, "on_each_pair's_order": {"agree": 1, "disagree": 0}, "mean_difference": -0.155, "mean_absolute_difference_as_percent_of_the_mean_size": 14.9, "mean_absolute_difference_in_changes_between_members_as_percent_of_their_mean_size": 12.5}, "rev-vdW-DF2 against r²SCAN+rVV10": {"on_each_member's_sign": {"agree": 2, "disagree": 0}, "on_each_pair's_order": {"agree": 1, "disagree": 0}, "mean_difference": -0.24, "mean_absolute_difference_as_percent_of_the_mean_size": 23.1, "mean_absolute_difference_in_changes_between_members_as_percent_of_their_mean_size": 10.0}, "RPBE against r²SCAN+rVV10": {"on_each_member's_sign": {"agree": 2, "disagree": 0}, "on_each_pair's_order": {"agree": 1, "disagree": 0}, "mean_difference": -0.08, "mean_absolute_difference_as_percent_of_the_mean_size": 7.7, "mean_absolute_difference_in_changes_between_members_as_percent_of_their_mean_size": 25.0}}}, {"quantity": "the largest rise on the whole way from the reactants to the products, any desorption included, in eV", "methods_and_checks": ["Plane-wave PAW DFT on slabs in the DFT code, with no zero-point terms. A learned potential proposed the structures, r²SCAN+rVV10 converged them, and any other method is a single point on those. This sort of step hasn't been checked against measurements. Where 17 of our saddles' energies from the gas were set against experiments, mostly for small molecules on silicon and metals, r²SCAN+rVV10 was off by 0.38 eV on average (70% of their mean size), and too low in 16. On the same structures the error was 0.30 eV (55%) in rev-vdW-DF2, 0.28 eV (51%) in RPBE. RPBE has no dispersion term, so can put a state that dispersion binds, as it does a large adsorbed molecule, far too high. The methods' agreement is therefore also counted without it."], "members": [{"member": "Ge", "r²SCAN+rVV10": 0.84, "HSE06-D3(BJ)": 0.71, "rev-vdW-DF2": 0.62, "RPBE": 0.71}, {"member": "Si", "note": "Its own record lists a doubt. ", "r²SCAN+rVV10": 1.24, "HSE06-D3(BJ)": 1.06, "rev-vdW-DF2": 0.98, "RPBE": 1.21}], "agreement": {"margin": 0.03, "all methods but RPBE": {"on_each_member's_sign": {"agree": 2, "disagree": 0}, "on_each_pair's_order": {"agree": 1, "disagree": 0}}, "all methods": {"on_each_member's_sign": {"agree": 2, "disagree": 0}, "on_each_pair's_order": {"agree": 1, "disagree": 0}}, "HSE06-D3(BJ) against r²SCAN+rVV10": {"on_each_member's_sign": {"agree": 2, "disagree": 0}, "on_each_pair's_order": {"agree": 1, "disagree": 0}, "mean_difference": -0.155, "mean_absolute_difference_as_percent_of_the_mean_size": 14.9, "mean_absolute_difference_in_changes_between_members_as_percent_of_their_mean_size": 12.5}, "rev-vdW-DF2 against r²SCAN+rVV10": {"on_each_member's_sign": {"agree": 2, "disagree": 0}, "on_each_pair's_order": {"agree": 1, "disagree": 0}, "mean_difference": -0.24, "mean_absolute_difference_as_percent_of_the_mean_size": 23.1, "mean_absolute_difference_in_changes_between_members_as_percent_of_their_mean_size": 10.0}, "RPBE against r²SCAN+rVV10": {"on_each_member's_sign": {"agree": 2, "disagree": 0}, "on_each_pair's_order": {"agree": 1, "disagree": 0}, "mean_difference": -0.08, "mean_absolute_difference_as_percent_of_the_mean_size": 7.7, "mean_absolute_difference_in_changes_between_members_as_percent_of_their_mean_size": 25.0}}}, {"quantity": "the reaction energy, in eV", "methods_and_checks": ["Plane-wave PAW DFT on slabs in the DFT code, with no zero-point terms. A learned potential proposed the structures, r²SCAN+rVV10 converged them, and any other method is a single point on those. This sort of step hasn't been checked against measurements. Where 17 of our saddles' energies from the gas were set against experiments, mostly for small molecules on silicon and metals, r²SCAN+rVV10 was off by 0.38 eV on average (70% of their mean size), and too low in 16. On the same structures the error was 0.30 eV (55%) in rev-vdW-DF2, 0.28 eV (51%) in RPBE. RPBE has no dispersion term, so can put a state that dispersion binds, as it does a large adsorbed molecule, far too high. The methods' agreement is therefore also counted without it."], "members": [{"member": "Ge", "r²SCAN+rVV10": -0.26, "HSE06-D3(BJ)": -0.27, "rev-vdW-DF2": -0.31, "RPBE": -0.31}, {"member": "Si", "note": "Its own record lists a doubt. ", "r²SCAN+rVV10": -0.29, "HSE06-D3(BJ)": -0.34, "rev-vdW-DF2": -0.28, "RPBE": -0.1}], "agreement": {"margin": 0.03, "all methods but RPBE": {"on_each_member's_sign": {"agree": 2, "disagree": 0}, "on_each_pair's_order": {"agree": 0, "disagree": 0, "too_close_to_tell": 1}}, "all methods": {"on_each_member's_sign": {"agree": 2, "disagree": 0}, "on_each_pair's_order": {"agree": 0, "disagree": 1}}, "HSE06-D3(BJ) against r²SCAN+rVV10": {"on_each_member's_sign": {"agree": 2, "disagree": 0}, "on_each_pair's_order": {"agree": 0, "disagree": 0, "too_close_to_tell": 1}, "mean_difference": -0.03, "mean_absolute_difference_as_percent_of_the_mean_size": 10.9, "mean_absolute_difference_in_changes_between_members_as_percent_of_their_mean_size": null}, "rev-vdW-DF2 against r²SCAN+rVV10": {"on_each_member's_sign": {"agree": 2, "disagree": 0}, "on_each_pair's_order": {"agree": 0, "disagree": 0, "too_close_to_tell": 1}, "mean_difference": -0.02, "mean_absolute_difference_as_percent_of_the_mean_size": 10.9, "mean_absolute_difference_in_changes_between_members_as_percent_of_their_mean_size": null}, "RPBE against r²SCAN+rVV10": {"on_each_member's_sign": {"agree": 2, "disagree": 0}, "on_each_pair's_order": {"agree": 0, "disagree": 0, "too_close_to_tell": 1}, "mean_difference": 0.07, "mean_absolute_difference_as_percent_of_the_mean_size": 43.6, "mean_absolute_difference_in_changes_between_members_as_percent_of_their_mean_size": null}}}]}